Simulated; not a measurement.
{"property": "capture of carriers at a defect's level", "host": "Hf₀.₅Zr₀.₅O₂ in hafnia's polar orthorhombic form, with Hf and Zr in alternate (001) planes", "formula": "HfZrO4", "space_group": "Pc", "defect": "Mg on a site of Hf next to Mg on a site of Hf", "symbol": "Mg_Hf–Mg_Hf", "level": "(-1/-2)", "method": "Every value is calculated by DFT, and not measured, in our plane-wave PAW DFT code. Each is under its method's name: the screened hybrid HSE06; DD-r²SCAN, which is r²SCAN with a share of 1/ε∞ = 0.205 of unscreened exact exchange; the middle-range hybrid HISS; or plain r²SCAN, whose gap is too narrow. The cell has 144 sites, on r²SCAN's lattice, with one mean-value k-point and smooth cutoffs centred on 510 eV (HSE06 and HISS) and 540 eV (DD-r²SCAN and r²SCAN). Each charge's start came from a search of many sites, shapes and spins in r²SCAN and HSE06, on an earlier build. HSE06 relaxed those starts. To find two states that a downhill path joins, one charge's structure is then given the other charge and relaxed. Each method relaxed both states at those spins, and followed each along the line through the minima, with closed shells kept unpolarised. Lower electronic states were searched for at both minima's structures, and not at the other points. The points take a looser SCF tolerance than the default, which moved a test's energy by under 0.2 meV. Where the carrier leaves its orbital on the defect, the difference of the two curves is extended as a straight line. Levels have Kumagai and Oba's correction (Phys. Rev. B 89, 195205), and count from that method's own band edges. The ions beyond the cell are added, as a second vibration that a point charge displaces, to the relaxation energies, Huang–Rhys factors, light, barriers and cross-sections. Cross-sections follow Alkauskas, Yan and Van de Walle (Phys. Rev. B 90, 075202), on each method's anharmonic curves. All take HSE06's electron–phonon coupling with the bands within 26 meV of the edge, uncorrected for the cell's charge, and a point charge's Sommerfeld factor at HSE06's harmonic mean mass. That analysis is by our own code. There is no spin–orbit coupling, dispersion term, vibrational entropy or narrowing of the gap by vibrations.", "lab_check": {"result": "This kind missed most of the marks that were set before it was compared with measurements. Only its levels passed. The figures are HSE06's, mostly for Si, Ge and GaN, and no gate oxide or silicon nitride was checked.", "levels": "Passed in HSE06 and DD-r²SCAN, and missed in the other two. 55 of 57 were found, and missed by 0.13 eV on average (10% of the gap), and by up to 0.67. DD-r²SCAN's missed by 0.13, HISS's by 0.18 and r²SCAN's by 0.28. Differences within a host missed by 0.14 eV, which is 90% of their mean size, though those over 0.2 eV had the right sign in 93% of pairs. The only three in oxides (Ga₂O₃ and ZnO) were all about 0.4 eV too shallow (34 to 71% of their depth). HSE06's gaps of GaN and AlN are 8% too narrow, and the other hybrids' 5 to 16% too wide. Oxides' gaps may be further off.", "relaxation_energies": "Missed. 20 were too large by 0.17 eV on average (53% of the measured mean), as an offset and not a factor, and the other hybrids' were larger still. In GaN about 0.07 eV of that comes from how the measured ones are defined. Changes within a host were good to 28%, and those over 0.1 eV had the right sign in 96% of pairs. Ten phonon energies were 37% too low, largely as they leave out the ions beyond the cell.", "light": "Missed. All 16 energies were too low, by 0.45 eV on average (17%; DD-r²SCAN's missed by 12% and HISS's by 11%) and by up to 1.3 in ZnO, though changes over 0.2 eV within a host all had the right sign. Ten widths in GaN were within 11% on average, but their order was unreliable.", "cross_sections": "Missed badly. 30 of 44 got a value. The 16 that release under three times their relaxation energy were off by a median factor of 10, and by up to 10⁵. The other 14 were off by a median factor of about 6,000, and by up to 10¹⁰ or more, nearly all too low, as were all 7 at attractive centres.", "barriers": "Missed. The cross-sections' own had a value for only 11, which missed by 0.02 eV on average, or as much as their size. Of the 16 classical barriers on the curves, 8 were under 0.1 eV, and the rest were 0.12 to 2.3 eV. So a high barrier or a small cross-section here doesn't show that the real capture is slow."}, "known_error": "A random sample, of 69 levels of 25 defects, was repeated in HSE06 in a cell about twice as large, at one k-point. In gaps over 2 eV the levels moved by 0.3% of the gap on average, the relaxation energies by 1.5% of their mean and the barriers by 5% of theirs. In narrower gaps those were 1.3%, 7% and 27%, the last mostly in a few cases. Cross-sections typically moved under twofold, but at worst by over 10⁵ (in Ge). By the later, fuller set of those repeats, about one in nine distances between the minima, and one in seven Huang–Rhys factors, moved by 10% or more. Searching 26 crossings in all coordinates changed their barriers by about 20% of their mean, and lowered 5 by over 0.1 eV. In a small cell, VASP's HSE06 repeated 172 sums of the two relaxation energies to 0.3% of their mean in the wider gaps, and to 0.5% in the narrower. In one more it ended in another electronic state, and was 55% higher. A barrier that rests on an extended curve is rough. Searching 61 defects again, with three times the random moves, found a lower state at 7 of their 183 stable charges (4%).", "definitions": "Q is the mass-weighted distance along the straight line from the higher charge's minimum (x = 0) to the lower's (x = 1). A charge's relaxation energy is its energy at the other's structure above its own minimum. Its phonon energy is from the cell's curvature along Q about that minimum, and its Huang–Rhys factor counts the phonons in its relaxation. A barrier on the curves is the least classical energy at which the two states meet, with the carrier at its band's edge. Tunnelling or a crossing off the line can make a real activation energy far lower, and a repulsive centre's field adds to it. Marcus's is (released − λ)²/4λ, for the mean relaxation energy λ, where the two are within twofold. A capture is inverted if it releases more than the final charge's relaxation energy. Light's energies are vertical ones, between the level and that band's edge. They're given where they lie in the gap and both charges keep the carrier on the defect, and don't show that it glows. A width is at half height, for a Gaussian. It takes one vibration along the line for all those in the cell, and so is narrower than they would give wherever soft and stiff ones both take part. A cross-section is for direct capture by many phonons alone, into one final structure, and is the coefficient over √(3kT/m), with the density-of-states mass. It leaves out capture through excited or hydrogen-like states, other vibrations, Auger capture and light, so a real one can be far larger. The carrier is taken to be in its band, though many oxides trap holes by themselves. A host's atom between the sites, with an empty site beside it, has sometimes just swung aside by about 1 Å, with its bonds whole. A small v is a vacancy.", "notes_with_values_in_HSE06_unless_they_name_another_method": ["In this host HSE06 traps a hole with no defect, about 0.35 eV from its band's edge. So a defect binds one only by as much as its level is deeper than that.", "Some of these results are doubtful; see the notes after them."], "band_gap_eV": {"HSE06": 5.62, "DD-r²SCAN": 6.33, "HISS": 6.49, "r²SCAN": 4.47}, "level_above_valence_band_eV": {"HSE06": 1.26, "DD-r²SCAN": 1.58, "HISS": 1.76, "r²SCAN": 0.47}, "distance_between_the_minima_u½Å": {"HSE06": 2.64, "DD-r²SCAN": 2.62, "HISS": 2.62, "r²SCAN": 2.37}, "longest_move_of_an_atom_Å": {"HSE06": 0.23, "DD-r²SCAN": 0.22, "HISS": 0.22, "r²SCAN": 0.21}, "part_of_each_relaxation_energy_from_ions_beyond_the_cell_eV": 0.29, "states": [{"charge": -1, "net_spin_μB": 1, "structure_in_HSE06": "One O lies between the sites, with 1 O at 1.31 Å, 1 Mg at 2.05 Å and 1 Zr at 2.34 Å. One Mg lies on a 7-fold site of Hf, with 6 O at 2.06 to 2.26 Å. One Mg lies 0.40 Å from a 7-fold site of Hf, with 7 O at 1.95 to 2.35 Å. A 3-fold site of O is empty, 1.03 Å from the O, 3.97 Å from the Mg and 2.39 Å from the Mg.", "relaxation_is_a_rough_one_from_an_extended_curve_in": "HSE06 and r²SCAN", "relaxation_energy_eV": {"HSE06": 1.39, "DD-r²SCAN": 1.34, "HISS": 1.62, "r²SCAN": 0.91}, "phonon_energy_meV": {"HSE06": 40, "DD-r²SCAN": 41, "HISS": 43, "r²SCAN": 35}, "Huang_Rhys_factor": {"HSE06": 31.0, "DD-r²SCAN": 29.0, "HISS": 35.0, "r²SCAN": 21.0}}, {"charge": -2, "net_spin_μB": 0, "structure_in_HSE06": "One Mg lies on a 7-fold site of Hf, with 7 O at 2.09 to 2.66 Å. One Mg lies 0.30 Å from a 7-fold site of Hf, with 7 O at 1.98 to 2.47 Å. Those two atoms are 3.95 Å apart. Of the host's other atoms, these have drawn together: O–O from 2.72 to 1.47 Å. Of the host's other atoms, these have drawn apart: O–Hf from 2.14 to 3.25 Å.", "relaxation_energy_eV": {"HSE06": 1.6, "DD-r²SCAN": 1.64, "HISS": 1.72, "r²SCAN": 1.33}, "phonon_energy_meV": {"HSE06": 41, "DD-r²SCAN": 41, "HISS": 43, "r²SCAN": 40}, "Huang_Rhys_factor": {"HSE06": 36.0, "DD-r²SCAN": 36.0, "HISS": 37.0, "r²SCAN": 30.0}}], "electron_capture": {"reaction": "Mg_Hf–Mg_Hf(-1) + e⁻ → Mg_Hf–Mg_Hf(-2)", "centre": "repulsive", "energy_released_eV": {"HSE06": 4.36, "DD-r²SCAN": 4.75, "HISS": 4.73, "r²SCAN": 3.99}, "Marcus's_barrier_eV": {"HSE06": 1.37, "DD-r²SCAN": 1.79, "HISS": 1.4, "r²SCAN": 1.84}, "emitted_light_eV": {"HSE06": 2.76, "DD-r²SCAN": 3.11, "HISS": 3.01, "r²SCAN": 2.66}, "its_width_at_0_K_eV": {"HSE06": 0.64, "DD-r²SCAN": 0.65, "HISS": 0.67, "r²SCAN": 0.62}, "absorbed_light_that_frees_the_carrier_eV": {"DD-r²SCAN": 6.09, "HISS": 6.36}, "direct_multiphonon_cross_section_at_300_K_cm²": {"HSE06": "under 1e-24", "DD-r²SCAN": "under 1e-24", "HISS": "under 1e-24", "r²SCAN": "under 1e-24"}, "in_HSE06": {"coupling_eV_per_u½Å": 0.03, "coupling_taken_at": "Mg_Hf–Mg_Hf(-1)", "Sommerfeld_factor_at_300_K": 0.015}}, "hole_capture": {"reaction": "Mg_Hf–Mg_Hf(-2) + h⁺ → Mg_Hf–Mg_Hf(-1)", "centre": "attractive", "energy_released_eV": {"HSE06": 1.26, "DD-r²SCAN": 1.58, "HISS": 1.76, "r²SCAN": 0.47}, "barrier_rests_on_an_extended_curve_in": "HSE06, DD-r²SCAN, HISS and r²SCAN", "barrier_on_the_curves_eV": {"HSE06": 0.0, "DD-r²SCAN": 0.0, "HISS": 0.0, "r²SCAN": 0.06}, "Marcus's_barrier_eV": {"HSE06": 0.01, "DD-r²SCAN": 0.0, "HISS": 0.0, "r²SCAN": 0.09}, "emitted_light_eV": {"DD-r²SCAN": 0.24, "HISS": 0.14}, "absorbed_light_that_frees_the_carrier_eV": {"HSE06": 2.86, "DD-r²SCAN": 3.22, "HISS": 3.49, "r²SCAN": 1.81}, "doubts_on_the_cross_section": "A value over 1.7e-14 cm² passes what s-wave scattering allows at 300 K, so it only shows that the capture is very fast.", "direct_multiphonon_cross_section_at_300_K_cm²": {"HSE06": 4.3e-13, "DD-r²SCAN": 4.5e-13, "HISS": 4.5e-13, "r²SCAN": 6e-14}, "its_range_among_the_hybrids_in_decades": 0.0, "in_HSE06": {"coupling_eV_per_u½Å": 0.036, "coupling_taken_at": "Mg_Hf–Mg_Hf(-1)", "Sommerfeld_factor_at_300_K": 18.0, "coefficient_at_300_K_cm³_per_s": 3.2e-06, "cross_section_cm²": {"150 K": 9.7e-13, "450 K": 2.5e-13}, "its_activation_energy_near_300_K_eV": -0.03}}, "agreement_between_methods": {"the_level_lies": {"in the gap's lower half": "HSE06, DD-r²SCAN, HISS and r²SCAN"}, "the_lower_barrier_on_the_curves_is": {"the hole's": "HSE06, DD-r²SCAN, HISS and r²SCAN"}, "the_electron's_capture_is": {"inverted": "HSE06, DD-r²SCAN, HISS and r²SCAN"}, "the_hole's_capture_is": {"not inverted": "HSE06 and r²SCAN", "inverted": "DD-r²SCAN and HISS"}, "range_of_λ_among_the_hybrids_as_percent_of_its_mean": 12}, "atoms_in_HSE06": {"orbital_that_takes_the_carrier": "By Löwdin's projections at x = 0.5 and one k-point, which can make like atoms differ, it has 48% on O1 (mostly p) and 34% on O2 (mostly p), and 2% on the half of the atoms that is furthest from the defect.", "bonds_and_near_distances_that_change_most_Å_from_-1_to_-2": ["Zr2–O2 2.566 → 2.266", "O2–Zr1 3.007 → 2.803", "Zr1–O1 2.339 → 2.177", "O2–O1 1.310 → 1.465", "O2–Mg1 2.257 → 2.117", "Zr2–O14 2.162 → 2.300"], "columns": "atom | place at x = 0, in Å from the defect's middle | move to x = 1, in Å | moments at x = 0 and 1, in μB | Bader charges likewise", "nearest_atoms": ["Mg1 | 2.30 1.40 0.45 | -0.10 -0.09 -0.04 | 0.01 0.00 | 1.77 1.77", "Mg2 | -0.51 -1.72 0.52 | 0.04 0.12 -0.02 | 0.01 0.00 | 1.76 1.76", "O1 | -0.40 0.04 -0.53 | -0.07 0.03 -0.04 | 0.48 0.00 | -0.44 -0.80", "O2 | 0.89 -0.14 -0.41 | 0.10 0.05 -0.21 | 0.41 0.00 | -0.47 -0.81", "O3 | -1.94 -2.47 1.60 | 0.02 0.03 -0.04 | 0.00 0.00 | -1.43 -1.43", "O4 | 0.76 -2.85 1.60 | 0.01 0.03 0.00 | 0.00 0.00 | -1.43 -1.43", "O7 | 2.68 0.28 2.19 | 0.00 -0.01 0.00 | 0.00 0.00 | -1.40 -1.40", "O9 | 0.61 -2.70 -1.01 | -0.03 -0.04 0.02 | 0.01 0.00 | -1.43 -1.43", "O11 | 0.01 -0.45 2.22 | 0.02 0.01 0.02 | 0.00 0.00 | -1.37 -1.37", "O12 | -2.15 2.33 -1.00 | -0.01 0.04 0.01 | 0.00 0.00 | -1.40 -1.40", "Zr1 | -0.76 1.36 -2.43 | 0.03 -0.05 0.08 | 0.00 0.00 | 2.71 2.72", "O13 | 0.08 -0.40 -3.05 | 0.01 0.02 -0.09 | 0.01 0.00 | -1.35 -1.35", "Zr2 | 1.83 -1.48 -2.38 | -0.07 0.07 0.09 | 0.02 0.00 | 2.72 2.74"]}, "curves_in_HSE06": {"columns": "x | Q in u½Å | the cell's energy in eV above its own minimum, of Mg_Hf–Mg_Hf(-1) | of Mg_Hf–Mg_Hf(-2). Brackets mark a point that the curve leaves out, as one charge's electrons are changing their state there or before it, and a dash one that wasn't obtained.", "points": ["-1.36 | -3.59 | 2.597 | 6.952", "-1.00 | -2.65 | 1.402 | 5.099", "-0.66 | -1.75 | 0.606 | 3.564", "-0.33 | -0.88 | 0.150 | 2.310", "0.00 | 0.00 | 0.000 | 1.315", "0.25 | 0.66 | 0.080 | 0.746", "0.50 | 1.32 | 0.309 | 0.335", "0.75 | 1.98 | 0.650 | 0.085", "1.00 | 2.64 | (0.978) | 0.000", "1.32 | 3.49 | (1.192) | 0.146", "1.65 | 4.36 | – | 0.610", "1.98 | 5.22 | – | 1.411", "2.31 | 6.10 | – | 2.607"]}, "host_crystal": {"primitive_cell_Å": ["0.0000 5.0511 0.0000", "-0.0077 0.0000 5.0781", "5.2654 0.0000 -0.0080"], "supercell_matrix": [[-2, 1, -1], [1, -2, -1], [-1, -2, 1]], "nearest_image_Å": 12.5, "means_over_directions_in_r²SCAN": {"optical_permittivity": 4.88, "static_permittivity": 23.6, "mean_longitudinal_optical_phonon_meV": 83}, "masses_of_one_band_and_valley_in_HSE06": {"electron": {"density_of_states": 1.8, "harmonic_mean": 1.8}, "hole": {"density_of_states": 2.5, "harmonic_mean": 1.7}}}, "notes_on_the_results": {"notes_with_values_in_HSE06_unless_they_name_another_method": ["Mg_Hf–Mg_Hf(-1) is never the lowest charge (a negative U), by at least 0.21 eV: 0 and -2 are equal at 1.36 eV from the valence band's edge.", "This Mg_Hf–Mg_Hf(-2) lies 0.11 eV above the lowest that was found at that charge, and so is metastable. The level between the two charges' lowest states is at 1.15 eV from the valence band's edge.", "In DD-r²SCAN the carrier changes its orbital on the defect between the minima. The curves keep to one orbital, so barriers beyond that change are less sure."]}, "run_times": ["HSE06 relaxation and search for lower electronic states in our DFT code, 4 runs (144 atoms): 38 to 61 s each on one H100.", "HSE06 in our DFT code: both charges' relaxations, the points of both curves, and the searches for lower electronic states (144 atoms): 234 s on one H100.", "HSE06 relaxation of the perfect supercell, and band edges in the primitive cell, in our DFT code (144 atoms): 24 s on one H200.", "HSE06 electron–phonon couplings with the band edges in our DFT code (144 atoms): 147 s on one H100.", "DD-r²SCAN in our DFT code: both charges' relaxations, the points of both curves, and the searches for lower electronic states (144 atoms): 274 s on one H100.", "DD-r²SCAN relaxation of the perfect supercell, and band edges in the primitive cell, in our DFT code (144 atoms): 24 s on one H200.", "HISS in our DFT code: both charges' relaxations, the points of both curves, and the searches for lower electronic states (144 atoms): 299 s on one H100.", "HISS relaxation of the perfect supercell, and band edges in the primitive cell, in our DFT code (144 atoms): 34 s on one H200.", "r²SCAN in our DFT code: both charges' relaxations, the points of both curves, and the searches for lower electronic states (144 atoms): 825 s on 32 vCPUs (Intel Xeon 6975P-C).", "r²SCAN relaxation of the perfect supercell, and band edges in the primitive cell, in our DFT code (144 atoms): 17 s on 32 vCPUs (AMD EPYC)."]}